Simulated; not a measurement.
{"material": "amorphous Sn₇₅Al₁₇Ga₈ oxide", "family": "amorphous oxide semiconductors", "design": {"base": "Sn", "second": "Al", "second_percent": 17, "third": "Ga", "third_percent": 8, "fourth": null, "fourth_percent": 0}, "nominal_atomic_percent": {"Al": 5.91, "Ga": 2.78, "O": 65.22, "Sn": 26.09}, "method": "One cell of this glass, which learned potentials quenched from the melt and DFT then relaxed. One cell's values scatter about the glass's. Springs kept the hot anions from pairing. So fast a quench leaves more disorder than a real glass has, and the composition may really crystallise or unmix. VASP then calculated the cells in r²SCAN+rVV10 at one k-point, without spin. A cell counts as relaxed if no force is over 0.15 eV/Å. A learned potential proposes how the ions follow a strain or a field, and directions in which it slides are pinned. That can leave one cell's modulus a fifth too high. The moduli are Voigt's averages, an upper bound. Neighbours are counted within 1.32 times the cation's usual distance to its three nearest anions, and their means are over the cations. The mean bond length averages each kind of bond's median. The formation energy is from the elements' crystals and molecules, whose runs had their own cutoff and k-meshes, with no correction. The electrons' responses are plain r²SCAN's. The spectrum is of independent electrons on a finer mesh, with the empty bands raised by HSE06's shift. Tauc's line is fitted where α is 30,000 to 200,000 per cm, and no gap is given where it ends well below the cells' lowest transitions. The index is at 633 nm, from ε∞ in a finite field, with that spectrum's dispersion.", "check_against_measurements": {"summary": "Against measurements on dense films and bulk glasses of oxides and oxynitrides, this method's mean error, and its root-mean-square error in a change, were: density 1% low and 5% (45 cases); Young's modulus 18% low and 21% (29 cases); index 1% high and 3% (34 cases); dielectric constant κ 3% low and 37% (76 cases); Tauc gap 13% low and 23% (31 cases, and 1 with no value). Over amorphous materials of all sorts, they were 1% high and 2% for 50 bond lengths, and 1% high and 13% for 53 coordination numbers. No formation energy or thermal conductivity was compared.", "properties": {"density": {"bar": "met", "least_change_taken_as_resolved": "12%"}, "Young's modulus": {"bar": "missed, with an error in a change of 21% (23% among films), against a bar of 11% and 64% for predicting no change", "least_change_taken_as_resolved": "26%"}, "refractive index": {"bar": "missed, with an error in a change of 4.1% among films, against a bar of 3.5% and 19% for predicting no change", "least_change_taken_as_resolved": "7%"}, "dielectric constant κ": {"bar": "missed, with an error in a change of 37% (45% among films), against a bar of 15% and 90% for predicting no change", "least_change_taken_as_resolved": "57%"}, "mean bond length": {"bar": "missed, with an error in a change of 2.7% among films, against a bar of 2% and 22% for predicting no change", "least_change_taken_as_resolved": "4%"}, "mean coordination number": {"bar": "missed, with an error in a change of 13% (15% among films), against a bar of 10% and 69% for predicting no change", "least_change_taken_as_resolved": "17%"}}}, "atoms_in_the_cell": {"Al": 7, "Ga": 3, "O": 67, "Sn": 26}, "density_g_per_cm3": 5.992, "youngs_modulus_gpa": 134.184, "mean_coordination": 5.5, "mean_bond_length_angstrom": 2.011, "formation_energy_ev_per_atom": -2.006, "bulk_modulus_gpa": 112.411, "shear_modulus_gpa": 51.568, "failures": [], "structure_from_the_learned_potential": {"cubic_cell_side_angstrom": 10.83, "positions_angstrom": {"Al": [[5.726, 3.869, 8.515], [6.544, 10.609, 8.188], [3.871, 3.079, 2.325], [0.811, 1.34, 6.866], [10.661, 9.627, 3.416], [9.437, 6.791, 8.789], [5.363, 9.719, 2.221]], "Ga": [[5.424, 7.702, 4.93], [2.58, 2.279, 4.604], [3.886, 1.613, 7.348]], "O": [[5.549, 5.571, 2.226], [10.689, 2.03, 8.184], [10.684, 4.242, 6.909], [3.691, 10.335, 2.452], [10.029, 5.183, 9.233], [8.324, 0.333, 8.225], [2.808, 1.126, 0.024], [2.987, 3.028, 6.387], [10.715, 6.878, 7.471], [4.348, 8.157, 9.144], [2.121, 5.616, 2.213], [0.096, 8.24, 4.675], [6.935, 10.381, 6.295], [0.822, 2.112, 5.277], [10.795, 10.78, 1.83], [2.382, 8.894, 5.983], [0.738, 5.046, 4.463], [7.679, 7.98, 1.908], [7.987, 6.518, 7.714], [0.569, 2.758, 0.654], [9.552, 2.769, 3.269], [4.461, 2.6, 8.806], [2.313, 7.87, 3.254], [9.47, 7.996, 10.035], [6.113, 3.615, 10.354], [10.636, 0.238, 10.037], [3.612, 4.035, 0.805], [8.299, 1.733, 1.281], [4.734, 9.433, 5.211], [9.238, 10.593, 4.168], [7.879, 4.626, 1.643], [1.353, 10.54, 3.751], [6.493, 0.835, 9.747], [4.705, 10.681, 7.83], [2.379, 2.138, 2.708], [2.178, 1.02, 7.94], [10.647, 5.183, 1.422], [5.068, 1.951, 1.732], [0.056, 10.595, 6.613], [5.581, 4.463, 6.636], [9.039, 2.849, 10.12], [9.315, 6.353, 3.798], [8.923, 2.071, 6.033], [8.487, 4.638, 5.51], [10.558, 8.263, 2.167], [1.727, 9.246, 0.435], [5.024, 5.452, 8.97], [7.021, 6.889, 4.648], [5.658, 9.613, 0.562], [7.42, 3.468, 7.956], [3.851, 3.656, 4.017], [1.886, 8.689, 8.388], [1.726, 3.745, 9.397], [1.602, 6.235, 9.976], [9.161, 8.653, 6.51], [3.957, 6.889, 0.591], [6.799, 2.132, 4.242], [5.646, 1.834, 6.515], [6.885, 8.952, 8.876], [5.098, 8.174, 3.063], [5.181, 7.606, 6.8], [4.167, 6.329, 4.617], [3.585, 0.752, 5.051], [8.555, 10.07, 0.465], [6.488, 10.655, 3.263], [2.632, 5.863, 7.021], [6.79, 6.675, 10.363]], "Sn": [[2.688, 7.904, 10.177], [8.896, 10.746, 6.283], [10.498, 9.322, 0.386], [3.735, 8.986, 7.427], [3.8, 6.665, 2.622], [0.502, 8.613, 6.655], [10.277, 3.624, 4.97], [8.182, 1.142, 3.131], [7.092, 3.202, 5.948], [0.476, 6.583, 3.158], [1.153, 5.27, 8.144], [9.475, 3.509, 1.279], [7.268, 8.592, 0.075], [5.632, 0.478, 5.012], [1.961, 0.39, 1.784], [8.581, 0.897, 10.179], [5.0, 1.868, 10.622], [6.106, 7.104, 8.47], [7.563, 6.232, 2.705], [3.773, 4.779, 5.795], [9.363, 3.532, 8.277], [1.213, 1.737, 9.716], [1.587, 4.608, 0.51], [2.97, 9.545, 4.189], [5.32, 5.312, 0.219], [8.717, 6.784, 5.727]]}}, "structure_relaxed_by_dft": {"cubic_cell_side_angstrom": 10.809, "positions_angstrom": {"Al": [[5.714, 3.855, 8.505], [6.528, 10.583, 8.165], [3.886, 3.081, 2.33], [0.81, 1.324, 6.844], [10.634, 9.611, 3.415], [9.409, 6.767, 8.792], [5.345, 9.712, 2.21]], "Ga": [[5.416, 7.702, 4.915], [2.57, 2.3, 4.603], [3.877, 1.605, 7.319]], "O": [[5.55, 5.548, 2.241], [10.675, 2.032, 8.153], [10.642, 4.259, 6.885], [3.68, 10.337, 2.457], [10.009, 5.166, 9.234], [8.311, 0.32, 8.202], [2.819, 1.116, 0.017], [2.962, 3.054, 6.393], [10.689, 6.864, 7.474], [4.338, 8.138, 9.134], [2.127, 5.59, 2.21], [0.121, 8.229, 4.663], [6.914, 10.351, 6.27], [0.808, 2.107, 5.264], [10.761, 10.771, 1.832], [2.378, 8.861, 5.971], [0.762, 5.009, 4.433], [7.652, 7.966, 1.909], [7.969, 6.493, 7.707], [0.58, 2.73, 0.661], [9.528, 2.766, 3.252], [4.452, 2.586, 8.791], [2.309, 7.853, 3.223], [9.457, 7.983, 10.02], [6.111, 3.597, 10.339], [10.614, 0.233, 10.008], [3.622, 4.017, 0.8], [8.263, 1.734, 1.268], [4.715, 9.429, 5.201], [9.215, 10.57, 4.156], [7.871, 4.632, 1.617], [1.347, 10.528, 3.746], [6.484, 0.836, 9.714], [4.697, 10.652, 7.814], [2.384, 2.155, 2.703], [2.175, 0.993, 7.916], [10.632, 5.17, 1.412], [5.076, 1.938, 1.741], [0.055, 10.564, 6.597], [5.563, 4.459, 6.628], [9.036, 2.843, 10.099], [9.314, 6.34, 3.802], [8.89, 2.06, 6.01], [8.447, 4.627, 5.474], [10.545, 8.249, 2.16], [1.727, 9.24, 0.438], [5.008, 5.434, 8.961], [7.01, 6.876, 4.643], [5.635, 9.605, 0.548], [7.404, 3.463, 7.938], [3.873, 3.662, 4.017], [1.864, 8.674, 8.383], [1.723, 3.729, 9.373], [1.609, 6.216, 9.966], [9.135, 8.626, 6.483], [3.96, 6.871, 0.59], [6.779, 2.14, 4.218], [5.649, 1.821, 6.51], [6.87, 8.928, 8.852], [5.076, 8.169, 3.05], [5.162, 7.585, 6.785], [4.147, 6.332, 4.611], [3.57, 0.773, 5.078], [8.532, 10.051, 0.471], [6.48, 10.627, 3.254], [2.622, 5.889, 7.013], [6.789, 6.655, 10.345]], "Sn": [[2.681, 7.89, 10.166], [8.875, 10.719, 6.267], [10.475, 9.31, 0.387], [3.721, 8.965, 7.419], [3.8, 6.641, 2.613], [0.503, 8.588, 6.647], [10.25, 3.617, 4.952], [8.16, 1.139, 3.113], [7.068, 3.195, 5.931], [0.485, 6.571, 3.151], [1.149, 5.26, 8.132], [9.461, 3.501, 1.267], [7.247, 8.577, 0.072], [5.613, 0.48, 4.995], [1.947, 0.414, 1.784], [8.559, 0.894, 10.152], [4.99, 1.853, 10.609], [6.086, 7.079, 8.452], [7.559, 6.22, 2.707], [3.759, 4.794, 5.793], [9.345, 3.526, 8.261], [1.215, 1.722, 9.688], [1.594, 4.586, 0.511], [2.953, 9.512, 4.174], [5.332, 5.298, 0.23], [8.694, 6.753, 5.73]]}}, "run_times": ["melt and quench on the learned potential PET-MAD-S 1.6 (with VASP's single points, to correct its pressure), 6 runs (98 to 103 atoms): 3,509 to 4,511 s each on 16 vCPUs (AMD EPYC).", "r²SCAN+rVV10 relaxation in VASP, 6 runs (98 to 103 atoms): 725 to 3,055 s each on 16 vCPUs (AMD EPYC).", "r²SCAN response to a field in VASP, 4 runs (98 to 103 atoms): 1,257 to 3,462 s each on 16 vCPUs (AMD EPYC, Intel Xeon).", "r²SCAN+rVV10 force constants in VASP, 4 runs (98 to 103 atoms): 933 to 1,235 s each on 16 vCPUs (AMD EPYC, Intel Xeon).", "r²SCAN+rVV10 elastic constants in VASP, 6 runs (98 to 103 atoms): 1,729 to 3,649 s each on 16 vCPUs (AMD EPYC).", "HSE06 levels in VASP, 4 runs (98 to 103 atoms): 329 to 435 s each on 16 vCPUs (AMD EPYC).", "r²SCAN optical spectrum in VASP, 4 runs (98 to 103 atoms): 1,682 to 2,497 s each on 16 vCPUs (AMD EPYC)."]}